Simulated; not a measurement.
{"formula": "ZnMnO3", "space_group": "R-3", "property": "phonon spectrum", "method": {"name": "harmonic phonons by finite displacements in r²SCAN+U", "program": "The DFT code for the forces and phonopy 4.13 for the interpolation, with our own scripts for the force constants and sums", "known_error": "In our tests of r²SCAN on magnetic insulators, mostly with a U, the highest optical frequency at Γ, without any longitudinal shift, was typically 1% from the measured one and at worst 35% (17 crystals), and the entropy, which lacks the spins' part, up to 22% too low (4)."}, "notes": ["The force constants are from frozen waves at 4 distinct wavevectors, on a superlattice that is at least 9 Å across.", "The LO–TO splitting is from Born charges and ε∞ found by perturbation theory with PBEsol+U, on the crystal as relaxed in PBEsol+U, with a U of 3.9 eV on Mn, so the longitudinal modes and the highest frequency are less sure than the rest.", "On a superlattice under 10 Å across the displacements may be off by 5% or more, since it has few of the long waves on which they rest.", "The sums over the modes are given whether or not the crystal survives to each temperature, and leave out anharmonicity, thermal expansion and the spins' part.", "An instability between the calculated wavevectors could be missed, as could a weak one to a uniform strain.", "The Debye temperature is that of a Debye spectrum with the same mean frequency, and can lie far from the usual one, which rests on the sound waves.", "The dispersion's lines are in the reciprocal axes of the conventional cell, and run from Γ up to the wave that doubles the primitive cell. A point with * is interpolated, which is least sure for the lowest branches, and can make a real mode imaginary. At ζ = 0 the longitudinal modes have their shift for that direction. On a superlattice under 10 Å across, a low mode with * can be off by half or more, as one was in our test of HfVGe.", "Wavevectors q are in the reciprocal axes of the conventional cell.", "The remaining notes are on the crystal's structure and ground state.", "In our tests on oxides, the gap in r²SCAN with a U missed measured ones by 0.5 eV on average, and was about as often too wide as too narrow.", "r²SCAN+U can choose the wrong magnetic order, or give one to a crystal that really has none."], "values": {"has_imaginary_modes": false, "highest_frequency_cm-1": 709, "optical_frequencies_at_gamma_cm-1": [140, 180, 184, 184, 207, 207, 279, 300, 300, 377, 377, 409, 411, 411, 422, 495, 495, 499, 499, 528, 568, 568, 590, 619, 631, 631, 679], "frequencies_at_zone_boundary_cm-1": {"q = (0, 0, 3/2)": [74, 74, 126, 139, 139, 208, 212, 238, 238, 277, 306, 306, 368, 368, 393, 413, 414, 414, 487, 487, 503, 503, 530, 593, 593, 605, 605, 616, 666, 709], "q = (1/2, 0, 1/2)": [104, 119, 120, 130, 168, 182, 198, 207, 222, 282, 298, 318, 339, 375, 383, 397, 409, 420, 487, 488, 511, 534, 555, 566, 575, 594, 652, 654, 656, 688], "q = (0, 1/2, 1)": [117, 123, 134, 142, 159, 172, 174, 218, 235, 278, 301, 328, 338, 366, 383, 396, 401, 422, 490, 492, 511, 521, 566, 576, 580, 619, 642, 647, 650, 665]}, "dispersion_cm-1": {"(ζ, 0, 0)": {"ζ = 0": [0, 0, 0, 140, 180, 184, 184, 207, 222, 279, 300, 300, 377, 382, 409, 411, 411, 422, 495, 499, 499, 528, 561, 568, 590, 619, 631, 631, 655, 679], "ζ = 3/4*": [88, 118, 123, 142, 164, 178, 207, 215, 234, 258, 304, 312, 375, 376, 383, 392, 409, 416, 485, 497, 509, 530, 546, 568, 585, 602, 634, 639, 658, 687], "ζ = 3/2": [117, 123, 134, 142, 159, 172, 174, 218, 235, 278, 301, 328, 338, 366, 383, 396, 401, 422, 490, 492, 511, 521, 566, 576, 580, 619, 642, 647, 650, 665]}, "(ζ, ζ, 0)": {"ζ = 0": [0, 0, 0, 140, 180, 184, 184, 207, 222, 279, 300, 300, 377, 382, 409, 411, 411, 422, 495, 499, 499, 528, 561, 568, 590, 619, 631, 631, 655, 679], "ζ = 1/3*": [113, 123, 129, 150, 157, 187, 198, 200, 203, 288, 307, 312, 353, 364, 383, 402, 409, 417, 477, 494, 512, 523, 551, 559, 586, 607, 643, 655, 659, 682], "ζ = 1/2": [117, 123, 134, 142, 159, 172, 174, 218, 235, 278, 301, 328, 338, 366, 383, 396, 401, 422, 490, 492, 511, 521, 566, 576, 580, 619, 642, 647, 650, 665]}, "(0, 0, ζ)": {"ζ = 0": [0, 0, 0, 140, 184, 184, 207, 207, 261, 279, 300, 300, 377, 377, 409, 411, 411, 422, 495, 495, 499, 499, 528, 568, 568, 616, 631, 631, 670, 679], "ζ = 3/4*": [48, 48, 122, 134, 159, 159, 227, 227, 252, 278, 302, 302, 373, 373, 401, 413, 413, 418, 489, 489, 503, 503, 529, 575, 575, 616, 623, 623, 665, 697], "ζ = 3/2": [74, 74, 126, 139, 139, 208, 212, 238, 238, 277, 306, 306, 368, 368, 393, 413, 414, 414, 487, 487, 503, 503, 530, 593, 593, 605, 605, 616, 666, 709]}}, "density_of_states": {"bin_width_cm-1": 40, "percent_of_modes": [0, 1, 5, 9, 8, 7, 3, 6, 4, 10, 8, 0, 10, 6, 8, 5, 9, 2]}, "mean_frequency_cm-1": 387, "mean_frequency_by_element_cm-1": {"Zn": 174, "Mn": 346, "O": 472}, "debye_temperature_of_the_mean_frequency_K": 743, "widest_gap_cm-1": 54, "branch_groups": [{"branches": 18, "range_cm-1": [0, 423], "kinetic_energy_percent": {"O": 41, "Zn": 33, "Mn": 26}}, {"branches": 12, "range_cm-1": [477, 709], "kinetic_energy_percent": {"O": 89, "Mn": 11}}], "zero_point_energy_meV_per_atom": 72.0, "vibrational_free_energy_meV_per_atom": {"50 K": 72, "100 K": 71, "200 K": 64, "298 K": 50, "600 K": -27, "1000 K": -185}, "vibrational_entropy_J_per_K_mol_atoms": {"50 K": 0.7, "100 K": 3.4, "200 K": 10.3, "298 K": 16.8, "600 K": 31.5, "1000 K": 43.6}, "isochoric_heat_capacity_J_per_K_mol_atoms": {"50 K": 2.0, "100 K": 6.3, "200 K": 13.9, "298 K": 18.4, "600 K": 22.9, "1000 K": 24.2}, "isochoric_specific_heat_at_298_K_J_per_g_K": 0.546, "mean_on_site_force_constant_N_per_m": {"Zn": 143, "Mn": 464, "O": 232}, "rms_displacement_along_one_axis_at_298_K_Å": {"Zn": 0.077, "Mn": 0.057, "O": 0.072}, "rms_displacement_along_one_axis_at_0_K_Å": {"Zn": 0.042, "Mn": 0.034, "O": 0.052}, "rms_displacement_by_axis_at_298_K_Å": {"Zn": {"c": 0.083, "perpendicular to c": 0.074}, "Mn": {"c": 0.061, "perpendicular to c": 0.055}, "O": {"c": 0.076, "perpendicular to c": 0.07}}}, "structure": {"cell": {"a": 4.961, "c": 13.756}, "sites": [["Zn", "6c", 0, 0, 0.134], ["Mn", "6c", 0, 0, 0.3409], ["O", "18f", 0.0155, 0.3745, 0.9229]], "relaxed_in": "r²SCAN+U (U = 1.7 eV on Mn)", "starting_structure": "a calculated one from the Materials Project"}, "ground_state": {"method": "r²SCAN+U", "program": "dft", "energy_above_hull_meV_per_atom": 8, "magnetic_order": "ferromagnetic"}, "notes_on_the_results": {"notes": ["The optical frequencies at Γ are without the shift of the longitudinal modes, which takes none above the highest.", "The zone's boundary is listed only where a wave doubles the cell. The softest mode there has 43% of its kinetic energy on Mn, 31% on O and 26% on Zn, and moves the atoms mostly perpendicular to c.", "The forces are those of its calculated ferromagnetic order at 0 K."]}, "run_times": {"this_property": ["r²SCAN+U single point, 48 runs (spin-polarised): from 12 s (10 atoms, 288 k-points) to 54 s (20 atoms, 144 k-points) on 16 vCPUs, summing to 22 min.", "PBEsol+U single point, 2 runs (10 atoms, spin-polarised): 3 s (98 k-points) and 21 s (432 k-points) on 4 vCPUs (Intel Xeon).", "PBEsol+U relaxation (10 atoms, 98 k-points, spin-polarised, 5 steps): 6 s on 16 vCPUs (AMD EPYC).", "PBEsol+U single point with band energies (10 atoms, 432 k-points, bands at 142 k-points, spin-polarised): 11 s on 16 vCPUs (Intel Xeon).", "PBEsol+U single point with band energies (10 atoms, 432 k-points, bands at 57 k-points, spin-polarised): 21 s on 4 vCPUs (Intel Xeon Platinum 8488C).", "PBEsol+U DFPT permittivity and Born charges with their ground state (10 atoms, 196 k-points, 256-point k-mesh for the field's response in a reduced basis, 1,152-point k-mesh for the sum of the electric susceptibility, spin-polarised): 2.0 min on one H100 GPU.", "phonopy, phonon spectrum and thermal properties from given force constants (10 atoms): 5 s on 4 vCPUs (AMD EPYC).", "phonopy, phonon density of states from given force constants (10 atoms): 3 s on 4 vCPUs (AMD EPYC).", "phonopy, phonon dispersion from given force constants (10 atoms): 1 s on 4 vCPUs (AMD EPYC).", "Together these used 6.1 vCPU-hours and 2.0 min of an H100."]}}